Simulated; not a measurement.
{"formula": "MnTaMoO6", "space_group": "P4_2nm", "property": "relaxed structure and formation energy", "method": {"name": "r²SCAN+U (U = 1.7 eV on Mn and 2.7 eV on Mo)", "program": "dft", "known_error": "On oxides and halides with a U in our tests, it missed measured formation enthalpies by 0.03 eV per atom and volumes by 1% on average. Its competing phases and elements may have used one too. Put on one zero, their energies agreed within 0.13 meV per atom in nine of ten, but about one magnetic run in fifty ended in another state."}, "notes": ["A learned potential took the relaxation's first steps, and DFT finished it. No distortion of lower symmetry was looked for, except any that an order of spins or orbitals brings, so the crystal may be unstable against one.", "The values with spin–orbit coupling rest on a further run, with no atom moved and the spins started along c. All the others leave it out.", "The hull is built from a list of measured and predicted phases of these elements, in the same method. Most of those were relaxed by a learned potential and then loosely by DFT, which in a few left the potential's cell as it was.", "The energies of the metals with a U, and of O₂, F₂ and Cl₂, each have a shift that is fitted to measured formation enthalpies.", "A label such as O1 counts that element's sites, in the structure's order.", "The formation energy is relative to Mn's fitted energy, bcc Ta, Mo's fitted energy and O₂'s fitted energy.", "Our list of phases has no other structure of this formula, so none was compared.", "Its gap is called direct or indirect in the zone of the magnetic cell, which is twice as large as the crystal's primitive cell and folds its bands.", "The gap in r²SCAN+U may be too narrow, but a U on Mo or W can also open a gap in a crystal that is really a metal.", "r²SCAN+U can choose the wrong magnetic order, or give one to a crystal that really has none."], "caution": "Some of these results are doubtful; see the notes after them.", "structure": {"cell": {"a": 4.704, "c": 9.413}, "sites": [["Mn", "2a", 0, 0, 0], ["Ta", "2a", 0, 0, 0.3401], ["Mo", "2a", 0, 0, 0.6674], ["O", "4c", 0.1888, 0.1888, 0.4999], ["O", "4c", 0.2076, 0.2076, 0.8238], ["O", "4c", 0.2142, 0.2142, 0.1812]], "relaxed_in": "r²SCAN+U (U = 1.7 eV on Mn and 2.7 eV on Mo)", "before_relaxation": {"source": "a calculated one from the Alexandria database", "space_group": "P4_2nm", "cell": {"a": 4.776, "c": 9.535}, "sites": [["Mn", "2a", 0, 0, 0], ["Ta", "2a", 0, 0, 0.3374], ["Mo", "2a", 0, 0, 0.6667], ["O", "4c", 0.1865, 0.1865, 0.4984], ["O", "4c", 0.2082, 0.2082, 0.8222], ["O", "4c", 0.2127, 0.2127, 0.1812]]}}, "values": {"formation_energy_eV_per_atom": -2.491, "energy_above_hull_meV_per_atom": 41, "band_gap_eV": 0.97, "gap_is_direct": false, "least_direct_gap_eV": 1.06, "density_g_per_cm3": 6.82, "volume_Å3_per_atom": 11.57, "magnetic_order": "antiferromagnetic", "kind_of_order_is_decided_in_this_method": true, "net_moment_μB_per_formula_unit": 0.0, "formation_energy_with_spin_orbit_eV_per_atom": -2.489, "band_gap_with_spin_orbit_eV": 0.95, "dimensions_of_bonding": 3, "is_polar": true, "nearest_neighbours_Å": {"Mo–O": 1.91, "Ta–O": 1.95, "Mn–O": 2.07}, "neighbours": {"Mn": "6 O (2 at 2.07, 2 at 2.16 and 2 at 2.22 Å) [MnO₆ octahedron, angles 80 to 100°]", "Ta": "6 O (2 at 1.95, 2 at 1.96 and 2 at 2.07 Å) [TaO₆ octahedron, angles 80 to 97°]", "Mo": "6 O (2 at 1.91 and 4 at 2.02 Å) [MoO₆ octahedron, angles 77 to 98°]", "O1": "1 Ta at 1.96 Å, 1 Mo at 2.02 Å and 1 Mn at 2.07 Å", "O2": "1 Ta at 1.95 Å, 1 Mo at 2.02 Å and 1 Mn at 2.16 Å", "O3": "1 Mo at 1.91 Å, 1 Ta at 2.07 Å and 1 Mn at 2.22 Å"}, "shortest_distances_of_other_pairs_Å": {"Ta–Mo": 3.08, "Mn–Mo": 3.13, "Mn–Ta": 3.2}, "lowest_mixture_of_other_formulas": [{"formula": "MnTa2O6", "space_group": "Pbcn", "share_of_atoms": 0.5, "formation_energy_eV_per_atom": -3.002, "structure_is_from": "the Materials Project"}, {"formula": "MnMoO4", "space_group": "P2/c", "share_of_atoms": 0.333, "formation_energy_eV_per_atom": -2.067, "structure_is_from": "the Materials Project"}, {"formula": "MoO2", "space_group": "P4_2/mnm", "share_of_atoms": 0.167, "formation_energy_eV_per_atom": -2.052, "structure_is_from": "the Materials Project"}], "energy_above_that_mixture_meV_per_atom": 41}, "notes_on_the_results": {"notes": ["Through its 6 O, Mn shares edges with 1 Ta and 1 Mo, and corners with 4 Ta and 4 Mo. Through its 6 O, Ta shares edges with 1 Mn and 1 Mo, and corners with 4 Mn and 4 Mo. Through its 6 O, Mo shares edges with 1 Mn and 1 Ta, and corners with 4 Mn and 4 Ta.", "The MnMoO₄ in the mixture lies 17 meV per atom below a measured form, which is in space group C2/m (COD 1527061).", "Occupations of the d shells' natural orbitals, out of 1 for each spin, with U = 1.7 eV on Mn and 2.7 eV on Mo: Mn, majority 0.99 × 3, 0.95 × 2 and minority 0.11, 0.09, 0.03 × 2, 0.02; Mo, majority 0.98, 0.40 × 2, 0.36 × 2 and minority 0.37, 0.36, 0.28, 0.25, 0.18.", "The electrons with a U may settle in several states, and this is the lowest that a search found in this cell."]}, "run_times": {"relaxation_and_ground_state": ["The learned potential PET-OMat, first guess at the structure, which DFT may not use (18 atoms): 13 s on 4 vCPUs (AMD EPYC).", "r²SCAN+U single point, 11 runs (spin-polarised): from 23 s (36 atoms, 16 k-points, light settings) to 43 s (18 atoms, 192 k-points) on 4 vCPUs (AMD EPYC), summing to 5.7 min.", "r²SCAN+U single point, 14 runs (spin-polarised): from 17 s (36 atoms, 75 k-points, light settings) to 42 s (36 atoms, 96 k-points) on 16 vCPUs (AMD EPYC), summing to 6.6 min.", "r²SCAN+U search for the lowest filling of the orbitals, 2 runs (spin-polarised, light settings): 37 s (36 atoms, 9 k-points) and 89 s (18 atoms, 18 k-points) on 4 vCPUs (AMD EPYC).", "r²SCAN+U relaxation, 6 runs (spin-polarised): from 19 s (18 atoms, 100 k-points, 6 steps) to 40 s (36 atoms, 36 k-points, 6 steps) on 16 vCPUs (AMD EPYC), summing to 2.6 min.", "r²SCAN+U single point with band energies, 4 runs (36 atoms, spin-polarised): from 21 s (32 k-points, bands at 10 k-points) to 59 s (100 k-points, bands at 35 k-points) on 16 vCPUs (AMD EPYC), summing to 2.6 min.", "r²SCAN+U+SOC single point with band energies (36 atoms, 32 k-points, bands at 10 k-points): 5.0 min on 16 vCPUs (AMD EPYC).", "Together these used 5.0 vCPU-hours."]}}